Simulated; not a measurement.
{"formula": "Cr5(PO4)4", "space_group": "P-1", "property": "infrared spectrum", "method": {"name": "r²SCAN+U (U = 1 eV on Cr), from the harmonic vibrations at Γ and the Born charges, with those charges from Berry phases, and with the electronic permittivity in HSE06", "program": "dft", "known_error": "In our tests of r²SCAN on 200 measured infrared and Raman lines of 41 crystals, half of the frequencies were within 1.6% and nine in ten within 7%, soft ones worst, but no intensity was compared with a measurement; none of those tests was on a magnet."}, "notes": ["In our tests HSE06's electronic permittivity was 5% below the measured one in MnO, and 7 to 25% below PBEsol+U's in four oxides.", "By symmetry, the optical modes are 36Ag, seen in Raman spectra alone; and 36Au, seen in infrared spectra alone.", "Only a few kinds of bond are examined in naming a mode's motion, so it may also stretch others.", "The magnetic order has less symmetry than the atoms, and the modes are averaged over its domains, so any splitting that it causes is left out.", "The lines are at their harmonic, transverse frequencies. Stability away from Γ wasn't calculated. Intensities are areas, averaged over directions and for a mole of the formula as it's written. A relative one has the largest as 100, and is null where symmetry forbids the line. Only the main shares of the kinetic energy are given.", "The remaining notes are on the crystal's structure and ground state.", "In our tests on oxides, the gap in r²SCAN with a U missed measured ones by 0.5 eV on average, and was about as often too wide as too narrow.", "r²SCAN+U can choose the wrong magnetic order, or give one to a crystal that really has none."], "caution": "Some of these results are doubtful; see the notes after them.", "values": {"infrared_active_lines": 36, "strongest_line_cm-1": 927, "its_intensity_km_per_mol": 2733, "total_intensity_km_per_mol": 19627, "highest_polar_longitudinal_frequency_cm-1": 1251, "lines": [{"frequency_cm-1": 69, "symmetry": "Ag", "relative_intensity": null, "raman_active": true, "kinetic_energy": "O 58%, Cr 30%"}, {"frequency_cm-1": 108, "symmetry": "Au", "relative_intensity": 5, "raman_active": false, "kinetic_energy": "Cr 80%, O 17%"}, {"frequency_cm-1": 111, "symmetry": "Au", "relative_intensity": 5, "raman_active": false, "kinetic_energy": "Cr 81%, O 16%"}, {"frequency_cm-1": 116, "symmetry": "Ag", "relative_intensity": null, "raman_active": true, "kinetic_energy": "O 61%, Cr 30%"}, {"frequency_cm-1": 128, "symmetry": "Ag", "relative_intensity": null, "raman_active": true, "kinetic_energy": "Cr 48%, O 43%"}, {"frequency_cm-1": 137, "symmetry": "Ag", "relative_intensity": null, "raman_active": true, "kinetic_energy": "O 53%, Cr 37%"}, {"frequency_cm-1": 139, "symmetry": "Au", "relative_intensity": 1, "raman_active": false, "kinetic_energy": "O 63%, Cr 19%, P 18%"}, {"frequency_cm-1": 162, "symmetry": "Au", "relative_intensity": 2, "raman_active": false, "kinetic_energy": "O 56%, Cr 31%"}, {"frequency_cm-1": 171, "symmetry": "Ag", "relative_intensity": null, "raman_active": true, "kinetic_energy": "O 48%, Cr 32%, P 19%"}, {"frequency_cm-1": 177, "symmetry": "Ag", "relative_intensity": null, "raman_active": true, "kinetic_energy": "O 70%, Cr 16%"}, {"frequency_cm-1": 183, "symmetry": "Au", "relative_intensity": 1, "raman_active": false, "kinetic_energy": "O 78%, Cr 21%", "motion": "turns PO₄ groups"}, {"frequency_cm-1": 186, "symmetry": "Ag", "relative_intensity": null, "raman_active": true, "kinetic_energy": "O 66%, Cr 24%"}, {"frequency_cm-1": 198, "symmetry": "Au", "relative_intensity": 0, "raman_active": false, "kinetic_energy": "O 49%, Cr 41%"}, {"frequency_cm-1": 204, "symmetry": "Ag", "relative_intensity": null, "raman_active": true, "kinetic_energy": "O 43%, Cr 35%, P 21%"}, {"frequency_cm-1": 209, "symmetry": "Au", "relative_intensity": 0, "raman_active": false, "kinetic_energy": "O 82%", "motion": "turns PO₄ groups"}, {"frequency_cm-1": 222, "symmetry": "Au", "relative_intensity": 6, "raman_active": false, "kinetic_energy": "Cr 50%, O 43%"}, {"frequency_cm-1": 229, "symmetry": "Ag", "relative_intensity": null, "raman_active": true, "kinetic_energy": "O 69%, Cr 24%"}, {"frequency_cm-1": 240, "symmetry": "Au", "relative_intensity": 0, "raman_active": false, "kinetic_energy": "O 73%, Cr 22%"}, {"frequency_cm-1": 243, "symmetry": "Ag", "relative_intensity": null, "raman_active": true, "kinetic_energy": "O 64%, Cr 24%"}, {"frequency_cm-1": 254, "symmetry": "Au", "relative_intensity": 3, "raman_active": false, "kinetic_energy": "O 75%, Cr 17%"}, {"frequency_cm-1": 255, "symmetry": "Ag", "relative_intensity": null, "raman_active": true, "kinetic_energy": "O 48%, Cr 43%"}, {"frequency_cm-1": 277, "symmetry": "Au", "relative_intensity": 2, "raman_active": false, "kinetic_energy": "Cr 69%, O 29%"}, {"frequency_cm-1": 283, "symmetry": "Ag", "relative_intensity": null, "raman_active": true, "kinetic_energy": "O 63%, P 20%, Cr 16%"}, {"frequency_cm-1": 296, "symmetry": "Au", "relative_intensity": 11, "raman_active": false, "kinetic_energy": "O 48%, Cr 44%"}, {"frequency_cm-1": 297, "symmetry": "Au", "relative_intensity": 2, "raman_active": false, "kinetic_energy": "O 57%, Cr 31%"}, {"frequency_cm-1": 300, "symmetry": "Ag", "relative_intensity": null, "raman_active": true, "kinetic_energy": "O 48%, Cr 46%"}, {"frequency_cm-1": 314, "symmetry": "Ag", "relative_intensity": null, "raman_active": true, "kinetic_energy": "O 60%, Cr 32%"}, {"frequency_cm-1": 342, "symmetry": "Au", "relative_intensity": 10, "raman_active": false, "kinetic_energy": "O 57%, Cr 33%", "motion": "stretches Cr–O"}, {"frequency_cm-1": 343, "symmetry": "Ag", "relative_intensity": null, "raman_active": true, "kinetic_energy": "O 58%, Cr 30%", "motion": "stretches Cr–O"}, {"frequency_cm-1": 351, "symmetry": "Ag", "relative_intensity": null, "raman_active": true, "kinetic_energy": "O 68%, Cr 25%"}, {"frequency_cm-1": 353, "symmetry": "Au", "relative_intensity": 4, "raman_active": false, "kinetic_energy": "O 57%, Cr 35%"}, {"frequency_cm-1": 367, "symmetry": "Au", "relative_intensity": 10, "raman_active": false, "kinetic_energy": "O 62%, Cr 30%"}, {"frequency_cm-1": 377, "symmetry": "Au", "relative_intensity": 27, "raman_active": false, "kinetic_energy": "O 53%, Cr 39%", "motion": "stretches Cr–O"}, {"frequency_cm-1": 379, "symmetry": "Ag", "relative_intensity": null, "raman_active": true, "kinetic_energy": "O 76%, Cr 16%"}, {"frequency_cm-1": 385, "symmetry": "Ag", "relative_intensity": null, "raman_active": true, "kinetic_energy": "O 55%, Cr 36%", "motion": "stretches Cr–O"}, {"frequency_cm-1": 400, "symmetry": "Ag", "relative_intensity": null, "raman_active": true, "kinetic_energy": "O 90%", "motion": "bends PO₄ groups"}, {"frequency_cm-1": 413, "symmetry": "Au", "relative_intensity": 17, "raman_active": false, "kinetic_energy": "O 78%, Cr 16%", "motion": "bends PO₄ groups"}, {"frequency_cm-1": 430, "symmetry": "Au", "relative_intensity": 24, "raman_active": false, "kinetic_energy": "O 49%, Cr 45%", "motion": "stretches Cr–O"}, {"frequency_cm-1": 457, "symmetry": "Ag", "relative_intensity": null, "raman_active": true, "kinetic_energy": "O 86%", "motion": "bends PO₄ groups"}, {"frequency_cm-1": 478, "symmetry": "Ag", "relative_intensity": null, "raman_active": true, "kinetic_energy": "O 93%", "motion": "bends PO₄ groups"}, {"frequency_cm-1": 478, "symmetry": "Au", "relative_intensity": 13, "raman_active": false, "kinetic_energy": "O 82%", "motion": "bends PO₄ groups"}, {"frequency_cm-1": 497, "symmetry": "Au", "relative_intensity": 10, "raman_active": false, "kinetic_energy": "O 85%", "motion": "bends PO₄ groups"}, {"frequency_cm-1": 521, "symmetry": "Au", "relative_intensity": 1, "raman_active": false, "kinetic_energy": "O 84%", "motion": "bends PO₄ groups"}, {"frequency_cm-1": 528, "symmetry": "Ag", "relative_intensity": null, "raman_active": true, "kinetic_energy": "O 76%, P 16%", "motion": "bends PO₄ groups"}, {"frequency_cm-1": 531, "symmetry": "Ag", "relative_intensity": null, "raman_active": true, "kinetic_energy": "O 78%, P 17%", "motion": "bends PO₄ groups"}, {"frequency_cm-1": 532, "symmetry": "Au", "relative_intensity": 14, "raman_active": false, "kinetic_energy": "O 72%, P 23%", "motion": "bends PO₄ groups"}, {"frequency_cm-1": 546, "symmetry": "Au", "relative_intensity": 6, "raman_active": false, "kinetic_energy": "O 67%, P 28%", "motion": "bends PO₄ groups"}, {"frequency_cm-1": 561, "symmetry": "Ag", "relative_intensity": null, "raman_active": true, "kinetic_energy": "O 69%, P 23%", "motion": "bends PO₄ groups"}, {"frequency_cm-1": 567, "symmetry": "Au", "relative_intensity": 10, "raman_active": false, "kinetic_energy": "O 82%, P 15%", "motion": "bends PO₄ groups"}, {"frequency_cm-1": 574, "symmetry": "Au", "relative_intensity": 2, "raman_active": false, "kinetic_energy": "O 62%, P 28%", "motion": "bends PO₄ groups"}, {"frequency_cm-1": 575, "symmetry": "Ag", "relative_intensity": null, "raman_active": true, "kinetic_energy": "O 73%, P 25%", "motion": "bends PO₄ groups"}, {"frequency_cm-1": 585, "symmetry": "Ag", "relative_intensity": null, "raman_active": true, "kinetic_energy": "O 76%, P 18%", "motion": "bends PO₄ groups"}, {"frequency_cm-1": 640, "symmetry": "Au", "relative_intensity": 42, "raman_active": false, "kinetic_energy": "O 70%, P 28%", "motion": "bends PO₄ groups"}, {"frequency_cm-1": 648, "symmetry": "Ag", "relative_intensity": null, "raman_active": true, "kinetic_energy": "O 71%, P 24%", "motion": "bends PO₄ groups"}, {"frequency_cm-1": 650, "symmetry": "Au", "relative_intensity": 5, "raman_active": false, "kinetic_energy": "O 71%, P 23%", "motion": "bends PO₄ groups"}, {"frequency_cm-1": 663, "symmetry": "Ag", "relative_intensity": null, "raman_active": true, "kinetic_energy": "O 73%, P 22%", "motion": "bends PO₄ groups"}, {"frequency_cm-1": 893, "symmetry": "Au", "relative_intensity": 41, "raman_active": false, "kinetic_energy": "O 65%, P 34%", "motion": "stretches P–O antisymmetrically"}, {"frequency_cm-1": 894, "symmetry": "Ag", "relative_intensity": null, "raman_active": true, "kinetic_energy": "O 66%, P 33%", "motion": "stretches P–O antisymmetrically"}, {"frequency_cm-1": 916, "symmetry": "Ag", "relative_intensity": null, "raman_active": true, "kinetic_energy": "O 69%, P 31%", "motion": "stretches P–O antisymmetrically"}, {"frequency_cm-1": 927, "symmetry": "Au", "relative_intensity": 100, "raman_active": false, "kinetic_energy": "O 73%, P 27%", "motion": "stretches P–O antisymmetrically"}, {"frequency_cm-1": 969, "symmetry": "Ag", "relative_intensity": null, "raman_active": true, "kinetic_energy": "O 85%", "motion": "stretches P–O"}, {"frequency_cm-1": 972, "symmetry": "Au", "relative_intensity": 81, "raman_active": false, "kinetic_energy": "O 80%, P 20%", "motion": "stretches P–O"}, {"frequency_cm-1": 986, "symmetry": "Ag", "relative_intensity": null, "raman_active": true, "kinetic_energy": "O 79%, P 21%", "motion": "stretches P–O"}, {"frequency_cm-1": 987, "symmetry": "Au", "relative_intensity": 37, "raman_active": false, "kinetic_energy": "O 86%", "motion": "stretches P–O"}, {"frequency_cm-1": 1002, "symmetry": "Au", "relative_intensity": 71, "raman_active": false, "kinetic_energy": "O 70%, P 30%", "motion": "stretches P–O antisymmetrically"}, {"frequency_cm-1": 1002, "symmetry": "Ag", "relative_intensity": null, "raman_active": true, "kinetic_energy": "O 78%, P 22%", "motion": "stretches P–O"}, {"frequency_cm-1": 1044, "symmetry": "Ag", "relative_intensity": null, "raman_active": true, "kinetic_energy": "O 63%, P 37%", "motion": "stretches P–O antisymmetrically"}, {"frequency_cm-1": 1084, "symmetry": "Au", "relative_intensity": 15, "raman_active": false, "kinetic_energy": "O 63%, P 37%", "motion": "stretches P–O antisymmetrically"}, {"frequency_cm-1": 1147, "symmetry": "Au", "relative_intensity": 90, "raman_active": false, "kinetic_energy": "O 63%, P 37%", "motion": "stretches P–O antisymmetrically"}, {"frequency_cm-1": 1186, "symmetry": "Ag", "relative_intensity": null, "raman_active": true, "kinetic_energy": "O 64%, P 36%", "motion": "stretches P–O antisymmetrically"}, {"frequency_cm-1": 1188, "symmetry": "Ag", "relative_intensity": null, "raman_active": true, "kinetic_energy": "O 61%, P 39%", "motion": "stretches P–O antisymmetrically"}, {"frequency_cm-1": 1190, "symmetry": "Au", "relative_intensity": 49, "raman_active": false, "kinetic_energy": "O 64%, P 36%", "motion": "stretches P–O antisymmetrically"}]}, "structure": {"cell": {"a": 5.111, "b": 7.924, "c": 8.124, "alpha": 112.59, "beta": 92, "gamma": 98.46}, "sites": [["Cr", "1a", 0, 0, 0], ["Cr", "2i", 0.1127, 0.2556, 0.7659], ["Cr", "2i", 0.3711, 0.5874, 0.3476], ["P", "2i", 0.1296, 0.1941, 0.4193], ["P", "2i", 0.3606, 0.6939, 0.9711], ["O", "2i", 0.044, 0.0039, 0.2635], ["O", "2i", 0.0941, 0.7487, 0.4552], ["O", "2i", 0.1971, 0.6556, 0.1137], ["O", "2i", 0.2656, 0.8358, 0.9149], ["O", "2i", 0.2354, 0.3363, 0.3482], ["O", "2i", 0.3356, 0.1759, 0.5579], ["O", "2i", 0.3248, 0.504, 0.8024], ["O", "2i", 0.3419, 0.2519, 0.9611]], "relaxed_in": "r²SCAN+U (U = 1 eV on Cr)", "starting_structure": "a calculated one from the Materials Project"}, "ground_state": {"method": "r²SCAN+U", "program": "dft", "energy_above_hull_meV_per_atom": 45, "magnetic_order": "ferrimagnetic", "kind_of_order_is_decided_in_this_method": false}, "notes_on_the_results": {"notes": ["The second strongest line, at 1147 cm⁻¹, is 90% as strong as the strongest, so a small error could make them change places.", "The Born charges, as means over directions and each element's atoms, are 2.67 for Cr, 3.88 for P and −1.80 for O. A line's dipole needn't follow from the mean Born charges, since their principal values run from 1.77 to 3.49 for Cr, from 2.56 to 4.76 for P and from −3.32 to −0.72 for O.", "The remaining notes are on the crystal's structure and ground state.", "The magnetic order is undecided, since the lowest states are too close to rank with confidence.", "The gap depends on the order: in r²SCAN+U and on the same k-points, another state, with opposed spins and no net moment, has a gap that is 0.06 eV narrower.", "In its magnetic order, a distortion shifts atoms by up to 0.01 Å, which is averaged out in the structure that is given."]}, "run_times": {"this_property": ["r²SCAN+U finite-difference Γ-point phonons with their ground state (25 atoms, 96 k-points, spin-polarised): 37 min on 16 vCPUs (AMD EPYC).", "r²SCAN+U single point with Berry-phase polarisation, 151 runs (25 atoms, 200 k-points, spin-polarised): 44 s to 3.5 min each on 16 vCPUs, summing to 4.2 h.", "HSE06 single point (25 atoms, 36 k-points, spin-polarised): 12 min on 16 vCPUs (Intel Xeon).", "HSE06 DFPT permittivity and Born charges with their ground state (25 atoms, 36 k-points, further k-points of its own for the field's response, spin-polarised): 14 min on 32 vCPUs (Intel Xeon).", "Together these used 87 vCPU-hours."]}}